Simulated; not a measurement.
{"formula": "CuP2Se", "space_group": "Pbca", "property": "doping limits", "method": {"name": "r²SCAN+rVV10 supercells of the charged native defects, at one k-point, corrected for their size, and set against HSE06's band edges", "program": "VASP 6.6.1, with our DFT code for the band edges and the permittivity, and pydefect 0.10.1 for the correction", "known_error": "Where two crystals' limits differed by 0.75 eV or more, the one with the lower value had reached the higher measured carrier density in 26 of 26 p-type pairs, mostly against three oxides, and 36 of 47 n-type ones, and in wide gaps the limits can be too hopeful by 0.7 eV or more."}, "notes": ["A limit is the Fermi level at which the first of these native defects costs nothing, and says nothing of whether a dopant dissolves or is shallow.", "The remaining notes are on the crystal's structure and ground state.", "r²SCAN+rVV10 puts Cu's and Ag's filled d levels too high, so such a compound's gap is typically 0.6 to 1.1 eV too narrow, and can close."], "values": {"host_band_gap_eV": 1.46, "p_type_limit_above_valence_band_eV": -0.26, "n_type_limit_below_conduction_band_eV": 0.25, "growth_for_these_limits": "the best for each doping"}, "structure": {"cell": {"a": 5.596, "b": 6.492, "c": 16.638}, "sites": [["Cu", "8c", 0.1613, 0.0742, 0.1205], ["P", "8c", 0.1975, 0.7161, 0.4072], ["P", "8c", 0.1959, 0.52, 0.996], ["Se", "8c", 0.0095, 0.7447, 0.6807]], "relaxed_in": "r²SCAN+rVV10", "starting_structure": "a calculated one from the Materials Cloud three-dimensional crystals database, as copied in the data set Massive Atomic Diversity"}, "ground_state": {"method": "r²SCAN+rVV10", "program": "our DFT code", "energy_above_hull_meV_per_atom": 0, "magnetic_order": "none"}, "notes_on_the_results": {"notes": ["The limits are from vacancies of Cu, P and Se; interstitial Cu, P and Se; the antisites Cu on P, Cu on Se, P on Cu, P on Se, Se on Cu and Se on P. Net charges are in brackets, with any spin. The elements' usual charges are no guide here, so each is taken with its electrons paired at growing charges of both signs, up to one that is too great for it, and beyond 4 only as far as its ions' full charges lead. Unpaired electrons are tried where one of those states has a level for them. A listed state needn't be the defect's stable one anywhere in the gap, and at a high charge may include carriers that the host traps beside it. A defect that rebuilds its bonds in a way that wasn't calculated may cost less, which would make a limit too hopeful. The supercell has 128 atoms, and its images lie 12.9 Å apart. There, at one mean-value k-point, away from Γ, VASP relaxed 180 defect structures with PBEsol, and then, with r²SCAN+rVV10, each defect's best at each charge that it held. A relaxation stops, often at its first step in the second functional, once it is predicted to gain under 4 meV more in the first or 8 meV in the second, and that gain is counted. One that runs out of steps may have up to 50 meV left. The size correction (after Kumagai and Oba) uses a static permittivity of 10.3 to 14.8 by axis.", "Aligned by the mean electrostatic potential, HSE06's valence-band top lies 0.44 eV below r²SCAN+rVV10's, and its conduction-band bottom 0.15 eV above r²SCAN+rVV10's, whose gap is 0.87 eV with the supercell's settings. The chemical potentials are bounded by the crystal's competing phases, calculated in our DFT code with r²SCAN+rVV10 at 0 K. Any lower form of its own formula is ignored.", "p-type limit: −0.26 eV, counted from the valence-band top into the gap, and so inside the band. Only with the Fermi level there would interstitial Cu (+) cost nothing. By HSE06's edges that is too near the edge to tell whether p-type doping is hindered. This is in the growth that favours p-type doping most, with chemical potentials, counted from the elements at 0 K, of −0.47 eV for Cu, −0.06 eV for P and −0.11 eV for Se, in equilibrium with solid Cu₂P₇ from the Materials Project and solid PSe from the Materials Project.", "In that growth, with the Fermi level at the valence-band top, the formation energies, in the order in which the donors would pin it, are 0.26 eV for interstitial Cu (+), 1.07 eV for interstitial Se (2+), 0.59 eV for Se on P (+), 1.24 eV for P on Cu (2+), 0.88 eV for interstitial P (+), 1.77 eV for interstitial P (2+, spin 1/2), 2.66 eV for interstitial P (3+), 2.48 eV for Se on Cu (2+, spin 1/2), 1.40 eV for interstitial Se (+, spin 1/2), 1.53 eV for P on Cu (+, spin 1/2), 1.73 eV for Se on Cu (+, spin 1), 1.81 eV for P on Se (+), 2.05 eV for Cu on P (+, spin 1/2), 2.05 eV for Cu on Se (+) and 2.67 eV for the P vacancy (+). Where a defect costs more at a greater charge, by these energies it never takes that charge with the Fermi level in the gap. Interstitial Cu (+) has 3 Se at 2.36 to 2.64 Å, 1 P at 2.38 Å and 2 Cu at 2.48 Å.", "n-type limit: 0.25 eV, counted from the conduction-band bottom into the gap. With the Fermi level there, the Cu vacancy (−) costs nothing. By HSE06's edges that is too near the edge to tell whether n-type doping is hindered. This is in the growth that favours n-type doping most, with chemical potentials, counted from the elements at 0 K, of −0.23 eV for Cu, −0.14 eV for P and −0.18 eV for Se, in equilibrium with solid Cu₃PSe₄ from the Materials Project and solid CuP₂ from the Materials Project.", "In that growth, with the Fermi level at the conduction-band bottom, the formation energies, in the order in which the acceptors would pin it, are −0.25 eV for the Cu vacancy (−), 0.06 eV for Cu on P (2−), 0.57 eV for Se on P (3−), 1.01 eV for Cu on P (4−), 0.77 eV for the P vacancy (3−), 0.82 eV for Se on P (2−, spin 1/2), 0.85 eV for the P vacancy (2−, spin 1/2), 0.44 eV for P on Se (−), 0.58 eV for Cu on P (−, spin 1/2), 1.36 eV for interstitial Se (2−), 1.41 eV for interstitial Cu (2−, spin 1/2), 2.16 eV for Cu on Se (3−), 0.89 eV for interstitial P (−), 1.94 eV for Cu on Se (2−, spin 1/2), 1.01 eV for the P vacancy (−), 1.04 eV for Se on P (−), 2.13 eV for P on Cu (2−), 1.07 eV for Se on Cu (−), 1.27 eV for interstitial Cu (−), 1.62 eV for interstitial Se (−, spin 1/2), 2.16 eV for P on Cu (−, spin 1/2) and 2.31 eV for Cu on Se (−). Where a defect costs more at a greater charge, by these energies it never takes that charge with the Fermi level in the gap. For interstitial Cu (3−) and interstitial P (3−) there is only a rough estimate from PBEsol, by which each would pin the Fermi level later. Around the Cu vacancy (−), its 2 nearest P (at first 2.25 Å away) move about 0.1 Å inwards, and its 2 nearest Se (at first 2.40 to 2.45 Å away) move about 0.15 Å outwards.", "The Cu vacancy (+), the P vacancy (3+), the P vacancy (2+), the Se vacancy (2+), the Se vacancy (+), interstitial Cu (3+), interstitial Cu (2+), interstitial P (5+), interstitial P (4+), interstitial Se (4+), interstitial Se (3+), Cu on P (2+), Cu on Se (3+), Cu on Se (2+), P on Cu (4+), P on Cu (3+), P on Se (3+), P on Se (2+), Se on Cu (3+), Se on P (3+) and Se on P (2+) are left out, since each doesn't hold that charge here, and takes electrons from the valence band or from distant atoms. The Cu vacancy (3−), the Cu vacancy (2−), the P vacancy (5−), the P vacancy (4−), the Se vacancy (2−), the Se vacancy (−), interstitial Se (4−), interstitial Se (3−), Cu on P (3−), P on Cu (4−), P on Cu (3−), P on Se (3−), P on Se (2−), Se on Cu (3−), Se on Cu (2−), Se on P (5−) and Se on P (4−) are left out, since each doesn't hold that charge here, and gives electrons to the conduction band or to distant atoms. Whether a defect holds a charge was tested only in PBEsol or r²SCAN, so a state that is left out might be held with the Fermi level between r²SCAN's band edge and HSE06's. The p-type limit lies beyond r²SCAN's own band edge, so such a state could pin the Fermi level sooner. A hole or an electron in a wide orbital that is made of a band's own states is taken to move with that band's edge from r²SCAN to HSE06. The formation energies above include that change, which is 0.89 eV for the P vacancy (+), 0.89 eV for interstitial P (3+), 0.44 eV for Cu on P (+, spin 1/2), 0.89 eV for P on Se (+), 0.44 eV for Se on Cu (+, spin 1), 1.33 eV for Se on Cu (2+, spin 1/2), 0.15 eV for interstitial Cu (2−, spin 1/2), 0.15 eV for interstitial Se (−, spin 1/2), 0.29 eV for Cu on P (4−), 0.29 eV for Cu on Se (3−), 0.29 eV for P on Cu (2−) and 0.15 eV for P on Cu (−, spin 1/2)."]}, "run_times": {"this_property": ["Our DFT code, r²SCAN single point (32 atoms, 18 k-points): 38 s on 4 vCPUs (Intel Xeon).", "Our DFT code, r²SCAN single point (32 atoms, 72 k-points): 14 s on 16 vCPUs (AMD EPYC).", "Our DFT code, r²SCAN single point with band energies, 3 runs (32 atoms, 40 k-points): from 19 s (bands at 23 k-points) to 37 s (bands at 79 k-points) on 16 vCPUs (AMD EPYC), summing to 80 s.", "Our DFT code, HSE06 single point with band energies (32 atoms, 30 k-points, bands at 4 k-points): 69 min on 32 vCPUs (AMD EPYC).", "Our DFT code, r²SCAN single point with band energies (32 atoms, 36 k-points, bands at 4 k-points): 17 s on 16 vCPUs (AMD EPYC).", "Our DFT code, r²SCAN DFPT Γ-point phonons, permittivity and Born charges with their ground state (32 atoms, 40 k-points, further k-points of its own for the field's response): 4.0 min on 16 vCPUs (AMD EPYC).", "pydefect, finite-size charge corrections, 219 runs: 2 to 3 s each on 4 vCPUs, summing to 8.5 min.", "Its runs, timed or not, include those on the perfect crystal, and any on an element, but not those behind its hull of competing phases."]}}